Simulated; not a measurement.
{"material": "amorphous SiO₂/largely crystalline HfO₂ with an oxide layer of 75% Y and 25% La", "family": "dipole layers between amorphous silica and largely crystalline hafnia", "design": {"dopant": "Y", "codopant": "La", "share": 25}, "added_cations_1e14_per_cm2": {"La": 1.81, "Y": 5.44}, "method": "Learned potentials made this structure. NEP89 quenched the two films, and PET-MAD relaxed them, and then, with every mass set to 25 u, melted the middle of the stack at 5000 K, held it at 3200 K for 4.5 ps, cooled it to 1400 K in 9 ps and then to 100 K, and relaxed it. r²SCAN at 500 eV (PAW, Γ point, dipole correction) then relaxed it for up to 12 steps, towards 0.12 eV/Å. Atoms tagged 0 stayed where the potentials put them, and those tagged 2 moved as one body. The undoped stacks' and crystalline oxides' values were calculated beforehand in the DFT code, with the same PAW files. A threshold shift is the vacuum step of a blank, which is the same stack with a layer of HfO₂, less this stack's.", "check_against_measurements": "This method missed its check: for six elements, differences between mean shifts were 0.32 V off, where 0.25 was allowed and predicting no change gives 0.44. That supports a large change's direction, and not its size. The other quantities are unchecked. Measured with Y alone, in other stacks: −0.14 V for 0.1 nm of its oxide, and −0.22 V for 0.7 nm (Zheng et al., IEEE Transactions on Electron Devices, 2022).", "limits": "There is no silicon channel, gate metal or fixed charge, and the layer was put at the interface by hand. The potentials have no explicit long-range electrostatics. PET-MAD's energies favour large dipoles more than r²SCAN's do, so it probably exaggerates differences between layers. The slab's free faces can set its gap. The melt's height is fixed by an assumed volume for each oxide, which the added thickness mostly repeats.", "note": "This is one small glass. Its step scatters from glass to glass by 0.6 to 1.2 V, depending on the layer, so only the mean of many is a prediction. A state's shares are as the DFT code divides it among the atoms, and another division would give other shares.", "zero_of_the_shifts": "The blank only adds HfO₂ to HfO₂, which should shift nothing, yet its vacuum step lies 0.26 ± 0.05 V from that of the stack with no layer, for an unknown cause. So the zero of these shifts is unsure by about that much, and those from the blank were mostly more negative than the measured ones.", "threshold_shift_of_all_cells_V": {"mean": -0.357, "standard_error": 0.072, "cells": 128, "mean_from_the_stack_with_no_layer": -0.092}, "r2SCAN": {"vacuum_step_hafnia_less_silica_eV": -0.139, "slab_gap_eV": 4.019, "highest_filled_state_shares": {"O": 0.95, "Si": 0.0, "Hf": 0.04, "Y": 0.01, "La": 0.0}, "lowest_empty_state_shares": {"O": 0.66, "Si": 0.16, "Hf": 0.01, "Y": 0.1, "La": 0.07}, "threshold_shift_V": -1.484, "largest_force_left_eV_per_angstrom": 0.107, "dopants": {"La": {"effective_coordination_number": 4.56, "oxygen_bond_angstrom": 2.391, "share_of_its_oxygens_on_Si": 0.3, "share_of_its_oxygens_on_Hf": 0.8}, "Y": {"effective_coordination_number": 4.88, "oxygen_bond_angstrom": 2.235, "share_of_its_oxygens_on_Si": 0.54, "share_of_its_oxygens_on_Hf": 0.5}}, "Si_O_Si_bridges": 41, "oxygens_on_one_Si": 14, "O_O_bonds": 0}, "structure_from_the_learned_potentials": {"cell_angstrom": [10.5, 10.5, 29.0], "elements": "O Si O Si O O O Si Si Si Si O O O O O O O Si O O O O O O O O Si Si O O O Si Si Si Si O O O O O Si O Si Si O O Si O O O Si Si Si O O Si O O O O O O O O O O Si Si O O Si O O O O Hf O Hf O Hf O O O O O O O Hf O O O O Hf O Hf Hf Hf Hf Hf O O O O O O O O Hf Hf O O O O O O O O Hf Hf O O Hf O Hf O O Hf O Hf O Hf O O Hf O Hf O Hf Hf O Hf O O Y O Y La Y O O O Y O O Y O O Y La O O O O", "tags": "11100011011101111000110011011101001011001111000111100000000100000100000112211211111112122112122122112222121111211122211212222222211211212212112211111111111111111111", "positions_angstrom": [[6.781, 8.242, 13.26], [1.814, 2.768, 11.786], [6.777, 2.276, 10.139], [8.991, 2.382, 6.311], [5.299, 9.043, 7.21], [9.316, 6.219, 5.225], [1.057, 1.612, 12.631], [7.9, 0.993, 14.007], [4.609, 7.704, 7.793], [0.525, 5.007, 10.387], [6.285, 1.684, 11.597], [0.79, 8.934, 12.207], [9.418, 9.768, 7.573], [6.739, 0.318, 14.878], [6.949, 5.643, 9.677], [5.843, 0.144, 11.494], [4.302, 5.106, 9.593], [3.86, 3.095, 8.098], [1.38, 1.75, 6.67], [6.755, 5.609, 5.218], [2.639, 2.142, 10.515], [4.904, 7.598, 9.434], [10.026, 8.776, 5.224], [5.055, 3.831, 5.959], [3.543, 2.044, 14.472], [8.94, 0.898, 9.781], [8.08, 2.36, 7.665], [5.446, 6.127, 10.12], [8.321, 8.659, 13.452], [8.71, 10.239, 13.099], [10.437, 7.407, 7.423], [8.895, 1.829, 14.99], [5.292, 5.45, 5.891], [2.692, 6.386, 6.242], [2.575, 0.871, 9.409], [8.342, 5.941, 8.851], [5.399, 6.472, 11.695], [0.703, 6.372, 11.315], [0.071, 2.704, 6.583], [8.96, 0.892, 5.607], [1.79, 4.586, 9.53], [1.751, 8.744, 13.602], [0.474, 3.781, 11.461], [10.45, 7.807, 11.411], [9.948, 10.167, 6.074], [8.339, 5.241, 7.41], [8.464, 3.611, 5.392], [7.651, 1.455, 8.999], [0.738, 3.737, 14.931], [3.251, 8.831, 13.091], [7.482, 1.921, 12.721], [4.161, 2.634, 6.576], [5.199, 0.071, 7.725], [8.218, 5.172, 5.791], [0.951, 0.298, 6.072], [2.693, 2.35, 5.905], [10.4, 7.28, 5.792], [2.547, 5.174, 7.335], [3.906, 0.121, 8.703], [10.176, 8.526, 9.964], [8.208, 7.57, 8.692], [5.4, 6.366, 7.258], [3.919, 6.022, 5.208], [6.625, 0.3, 8.433], [1.715, 1.569, 8.233], [1.138, 7.344, 14.195], [4.995, 1.237, 6.599], [9.597, 8.398, 8.422], [3.162, 4.442, 8.663], [3.12, 7.67, 7.136], [1.366, 6.71, 5.39], [4.141, 3.094, 13.384], [0.316, 2.628, 20.236], [1.887, 9.667, 23.788], [1.888, 6.17, 23.792], [5.516, 5.686, 20.154], [1.41, 4.542, 16.739], [1.885, 2.667, 23.788], [0.171, 8.106, 15.98], [0.194, 6.25, 20.173], [4.527, 1.147, 19.504], [2.329, 2.654, 16.808], [0.708, 9.114, 19.907], [3.123, 6.59, 19.039], [9.275, 7.688, 17.584], [4.292, 4.42, 21.779], [4.33, 8.539, 17.807], [9.542, 4.425, 21.777], [3.038, 7.918, 23.364], [2.891, 0.027, 19.232], [5.976, 2.59, 20.129], [9.545, 7.917, 21.779], [6.574, 6.42, 17.457], [3.034, 0.918, 23.361], [6.813, 0.92, 21.975], [8.405, 5.777, 16.956], [0.452, 9.668, 22.259], [5.703, 6.169, 22.263], [2.551, 8.542, 18.953], [4.584, 6.59, 17.245], [9.538, 0.924, 21.776], [1.567, 4.42, 21.974], [9.578, 9.672, 23.727], [9.576, 2.672, 23.728], [4.933, 1.256, 17.529], [9.58, 6.169, 23.734], [7.229, 3.852, 17.121], [5.001, 4.147, 14.278], [9.63, 7.98, 19.606], [8.729, 2.314, 17.071], [6.817, 4.421, 21.973], [0.029, 1.406, 17.109], [8.404, 2.84, 19.315], [9.802, 4.131, 17.465], [4.288, 0.919, 21.778], [7.139, 6.169, 23.791], [4.329, 9.67, 23.736], [8.928, 8.382, 14.905], [6.704, 4.342, 19.126], [8.284, 0.92, 23.36], [3.174, 5.3, 16.372], [4.329, 6.167, 23.732], [8.288, 7.918, 23.363], [1.572, 7.919, 21.972], [3.034, 4.417, 23.362], [7.136, 2.671, 23.789], [6.819, 7.918, 21.974], [5.699, 2.67, 22.262], [7.138, 9.668, 23.789], [7.764, 0.852, 19.926], [8.509, 9.571, 19.887], [5.7, 9.668, 22.263], [1.529, 4.415, 18.76], [8.356, 5.558, 19.158], [0.449, 2.67, 22.259], [1.513, 8.501, 17.337], [8.286, 4.42, 23.362], [1.563, 0.919, 21.972], [10.053, 4.38, 19.584], [0.451, 6.17, 22.263], [5.958, 10.282, 19.948], [3.573, 4.743, 19.771], [4.294, 7.925, 21.781], [4.326, 2.669, 23.731], [5.04, 8.768, 11.95], [0.045, 6.087, 16.071], [4.45, 3.096, 16.352], [10.18, 5.317, 13.861], [1.242, 1.593, 15.085], [9.625, 5.333, 9.647], [1.683, 10.306, 10.151], [4.776, 4.419, 18.169], [6.079, 6.091, 14.011], [1.19, 9.775, 14.746], [5.037, 7.19, 15.414], [1.505, 1.718, 18.744], [3.268, 2.721, 19.725], [2.814, 3.727, 12.617], [10.383, 0.34, 11.204], [6.131, 9.798, 16.889], [7.71, 0.782, 17.871], [9.098, 7.651, 12.306], [8.073, 5.59, 14.903], [5.048, 2.57, 12.152]]}, "structure_after_r2SCAN": {"cell_angstrom": [10.5, 10.5, 29.0], "elements": "O Si O Si O O O Si Si Si Si O O O O O O O Si O O O O O O O O Si Si O O O Si Si Si Si O O O O O Si O Si Si O O Si O O O Si Si Si O O Si O O O O O O O O O O Si Si O O Si O O O O Hf O Hf O Hf O O O O O O O Hf O O O O Hf O Hf Hf Hf Hf Hf O O O O O O O O Hf Hf O O O O O O O O Hf Hf O O Hf O Hf O O Hf O Hf O Hf O O Hf O Hf O Hf Hf O Hf O O Y O Y La Y O O O Y O O Y O O Y La O O O O", "tags": "11100011011101111000110011011101001011001111000111100000000100000100000112211211111112122112122122112222121111211122211212222222211211212212112211111111111111111111", "positions_angstrom": [[6.988, 7.989, 13.194], [1.857, 2.666, 11.726], [6.877, 2.279, 10.079], [8.991, 2.382, 6.311], [5.299, 9.043, 7.21], [9.316, 6.219, 5.225], [1.1, 1.476, 12.509], [7.992, 0.727, 13.804], [4.609, 7.704, 7.793], [0.538, 4.901, 10.305], [6.378, 1.594, 11.479], [0.944, 8.797, 12.125], [9.418, 9.768, 7.573], [6.784, 0.046, 14.591], [6.94, 5.623, 9.642], [5.972, 0.05, 11.351], [4.256, 5.126, 9.61], [3.86, 3.095, 8.098], [1.38, 1.75, 6.67], [6.755, 5.609, 5.218], [2.698, 2.053, 10.477], [4.922, 7.576, 9.415], [10.026, 8.776, 5.224], [5.055, 3.831, 5.959], [3.7, 1.763, 14.163], [8.981, 0.82, 9.71], [8.08, 2.36, 7.665], [5.446, 6.112, 10.104], [8.521, 8.412, 13.348], [8.807, 9.989, 12.889], [10.437, 7.407, 7.423], [9.061, 1.454, 14.773], [5.292, 5.45, 5.891], [2.692, 6.386, 6.242], [2.566, 0.815, 9.38], [8.342, 5.941, 8.851], [5.44, 6.408, 11.676], [0.893, 6.276, 11.135], [0.071, 2.704, 6.583], [8.96, 0.892, 5.607], [1.748, 4.406, 9.429], [1.905, 8.517, 13.495], [0.503, 3.682, 11.398], [10.611, 7.68, 11.324], [9.948, 10.167, 6.074], [8.339, 5.241, 7.41], [8.464, 3.611, 5.392], [7.696, 1.417, 8.964], [0.947, 3.409, 14.694], [3.403, 8.693, 13.029], [7.594, 1.753, 12.588], [4.161, 2.634, 6.576], [5.199, 0.071, 7.725], [8.218, 5.172, 5.791], [0.951, 0.298, 6.072], [2.693, 2.35, 5.905], [10.4, 7.28, 5.792], [2.547, 5.174, 7.335], [3.906, 0.121, 8.703], [10.224, 8.458, 9.934], [8.208, 7.57, 8.692], [5.4, 6.366, 7.258], [3.919, 6.022, 5.208], [6.625, 0.3, 8.433], [1.715, 1.569, 8.233], [1.335, 7.077, 14.002], [4.995, 1.237, 6.599], [9.597, 8.398, 8.422], [3.162, 4.442, 8.663], [3.12, 7.67, 7.136], [1.366, 6.71, 5.39], [4.241, 2.94, 13.201], [0.604, 2.112, 19.894], [2.202, 9.132, 23.445], [2.204, 5.634, 23.449], [5.802, 5.182, 19.821], [1.678, 4.16, 16.481], [2.201, 2.131, 23.446], [0.392, 7.758, 15.843], [0.499, 5.752, 19.832], [4.803, 0.587, 19.192], [2.593, 2.264, 16.532], [0.954, 8.653, 19.678], [3.4, 6.066, 18.789], [9.464, 7.249, 17.322], [4.608, 3.884, 21.436], [4.592, 8.065, 17.695], [9.857, 3.889, 21.435], [3.353, 7.382, 23.021], [3.144, -0.49, 18.965], [6.279, 2.041, 19.781], [9.861, 7.381, 21.436], [6.815, 5.916, 17.139], [3.35, 0.382, 23.018], [7.128, 0.384, 21.632], [8.662, 5.326, 16.7], [0.767, 9.132, 21.916], [6.018, 5.633, 21.92], [2.821, 8.016, 18.823], [4.816, 6.146, 17.068], [9.854, 0.388, 21.433], [1.882, 3.884, 21.631], [9.894, 9.136, 23.384], [9.892, 2.136, 23.386], [5.145, 0.718, 17.208], [9.895, 5.633, 23.391], [7.482, 3.368, 16.827], [5.16, 3.907, 14.124], [9.902, 7.484, 19.324], [8.972, 1.854, 16.841], [7.132, 3.885, 21.63], [0.287, 0.976, 16.836], [8.696, 2.337, 18.991], [10.073, 3.699, 17.166], [4.604, 0.383, 21.436], [7.455, 5.633, 23.449], [4.645, 9.134, 23.393], [9.142, 8.197, 14.794], [6.965, 3.833, 18.831], [8.599, 0.384, 23.017], [3.401, 4.978, 16.107], [4.645, 5.631, 23.389], [8.604, 7.383, 23.02], [1.887, 7.383, 21.63], [3.35, 3.881, 23.02], [7.451, 2.135, 23.447], [7.135, 7.382, 21.632], [6.014, 2.135, 21.919], [7.453, 9.132, 23.446], [8.037, 0.328, 19.59], [8.788, 9.06, 19.599], [6.015, 9.132, 21.92], [1.822, 3.92, 18.491], [8.615, 5.054, 18.873], [0.765, 2.134, 21.916], [1.763, 7.95, 17.203], [8.602, 3.884, 23.019], [1.879, 0.383, 21.629], [10.338, 3.876, 19.273], [0.767, 5.634, 21.92], [6.25, 9.746, 19.61], [3.817, 4.199, 19.482], [4.61, 7.389, 21.438], [4.641, 2.133, 23.388], [5.245, 8.707, 12.032], [0.301, 5.724, 15.858], [4.73, 2.586, 16.097], [10.414, 5.046, 13.658], [1.434, 1.276, 14.87], [9.611, 5.292, 9.649], [1.65, 10.227, 10.046], [5.024, 3.932, 17.864], [6.261, 5.84, 13.891], [1.351, 9.477, 14.684], [5.301, 7.022, 15.301], [1.807, 1.217, 18.427], [3.574, 2.187, 19.396], [2.884, 3.63, 12.521], [10.385, 0.218, 11.148], [6.322, 9.249, 16.556], [7.964, 0.264, 17.545], [9.284, 7.41, 12.214], [8.307, 5.286, 14.639], [5.132, 2.503, 11.933]]}, "run_times": ["melt and quench of 2 cells with the learned potential PET-MAD, 64 runs (164 atoms): 2,254 to 5,238 s each on 4 vCPUs (AMD EPYC, Intel Xeon).", "r²SCAN relaxation, 128 runs (164 atoms): 128 to 759 s each on 16 vCPUs (AMD EPYC, Intel Xeon).", "HSE06 single point, 4 runs (164 atoms): 476 to 512 s each on 16 vCPUs (AMD EPYC)."]}